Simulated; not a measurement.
{"formula": "NiAu2F8", "space_group": "C2", "property": "orbital make-up of the electronic states", "method": {"name": "r²SCAN+U+rVV10 (U = 2.4 eV on Ni), with Löwdin's projections of the states", "program": "our DFT code", "known_error": "In our tests on eleven compounds of Cr to Ni, VASP's U, which acts on other orbitals than our DFT code's, gave the d states 1 to 9 points more of the valence edge, in one made the lowest empty state another band's, and moved the d states' centre up by up to 0.4 eV and the anion's p down by up to 0.6 in the five where those were compared, while another choice of orbitals often changes a share by 10 to 60% of itself."}, "notes": ["Our DFT code projects the states on free atoms' orbitals, made orthogonal by Löwdin's method, and our own script averages over energy, so counts and shares are approximate.", "A shell's centre is the mean energy of the middle 80% of its filled states, over all its element's atoms, and its marks are the means around their 10% and 90% points. Its count includes its share of the bonds, so a formally empty shell has one too.", "What a shell has below the lowest energy that is counted, as in the 2s bands of N, O and F, is left out, so its count can be short.", "Energies are from the valence-band top, and states are counted down to −12 eV. A shell may have gaps between its marks, so its centre is a mean and needn't be a level. Weight in a distant band can pull a mark far out, and the centre too.", "The U lowers the filled states of the shell that it acts on and raises the empty ones, so these figures depend on its size.", "The shares of the highest filled and the lowest empty state are means over any states that are degenerate with them. Those within 0.3 eV can differ, since a flatter band nearby can outweigh that state.", "The rest of the states lies in shells that aren't named, such as most elements' outer s, or in no orbital, as between the atoms. Most metals' empty p shells aren't projected on, so their neighbours' counts and shares take in part of that weight.", "These states are calculated without spin–orbit coupling, which would split Au 5d.", "The remaining notes are on the crystal's structure and ground state.", "In our tests on five chlorides and bromides, the gap in r²SCAN with a U was up to 1.5 eV too narrow. We have tested no fluoride, whose gap may be several eV too narrow.", "With spin–orbit coupling a gap in r²SCAN+U+rVV10 is usually too narrow, so it needn't be nearer the real one than the gap without.", "r²SCAN+U+rVV10 can choose the wrong magnetic order, or give one to a crystal that really has none."], "values": {"filled_shells": {"Ni 3d": {"electrons_per_atom": 8.1, "centre_eV": -2.28, "lower_mark_eV": -5.1, "upper_mark_eV": -0.7}, "Au 5d": {"electrons_per_atom": 8.6, "centre_eV": -2.69, "lower_mark_eV": -6.0, "upper_mark_eV": -0.3}, "F 2p": {"electrons_per_atom": 5.6, "centre_eV": -3.17, "lower_mark_eV": -5.9, "upper_mark_eV": -0.7}}, "shares_within_0.3_eV_of_the_valence_band_top_percent": {"F 2p": 48, "Au 5d": 45, "Ni 3d": 3, "the rest": 3}, "shares_within_0.3_eV_of_the_conduction_band_bottom_percent": {"Au 5d": 50, "F 2p": 41, "Ni 3d": 3, "the rest": 5}, "shares_of_the_highest_filled_state_percent": {"F 2p": 47, "Au 5d": 46, "Ni 3d": 4, "the rest": 4}, "shares_of_the_lowest_empty_state_percent": {"Au 5d": 53, "F 2p": 40, "Ni 3d": 1, "the rest": 7}}, "structure": {"cell": {"a": 11.191, "b": 5.324, "c": 5.1, "beta": 92.6}, "sites": [["Ni", "2a", 0, 0, 0], ["Au", "4c", 0.1894, 0.4461, 0.7652], ["F", "4c", 0.0408, 0.2647, 0.7454], ["F", "4c", 0.0924, 0.7566, 0.7872], ["F", "4c", 0.1559, 0.1103, 0.2077], ["F", "4c", 0.221, 0.6434, 0.2714]], "relaxed_in": "r²SCAN+U+rVV10 (U = 2.4 eV on Ni)", "starting_structure": "a calculated one from the Alexandria database"}, "ground_state": {"method": "r²SCAN+U+rVV10", "program": "our DFT code", "energy_above_hull_meV_per_atom": 48, "magnetic_order": "antiferromagnetic"}, "notes_on_the_results": {"notes": ["The remaining notes are on the crystal's structure and ground state.", "The crystal lies 48 meV per atom above another structure of this formula, a measured one (COD 1510404) in space group P2_1/c."]}, "run_times": {"this_property": ["Our DFT code, r²SCAN+U+rVV10 single point with density of states (22 atoms, 6×6×6 k-mesh, 12×12×12 k-mesh for the density of states, spin-polarised): 5.8 min on 16 vCPUs (AMD EPYC)."]}}